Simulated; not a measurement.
{"formula": "KBaLaBr6", "space_group": "P-31c", "property": "relaxed structure and formation energy", "method": {"name": "r²SCAN+rVV10", "program": "dft"}, "notes": ["A learned potential took the relaxation's first steps, and DFT finished it. No distortion of lower symmetry was looked for, except any that an order of spins or orbitals brings, so the crystal may be unstable against one.", "The hull is built from a list of measured and predicted phases of these elements, in the same method. Most of those were relaxed by a learned potential and then loosely by DFT, which in a few left the potential's cell as it was.", "The formation energy is relative to bcc K, bcc Ba, double hcp La and solid Br₂.", "Our list of phases has no other structure of this formula, so none was compared.", "The gap of a halide in r²SCAN+rVV10 is typically 25 to 35% too narrow, by our tests."], "structure": {"cell": {"a": 7.941, "c": 13.201}, "sites": [["K", "2c", "1/3", "2/3", 0.25], ["Ba", "2b", 0, 0, 0], ["La", "2d", "2/3", "1/3", 0.25], ["Br", "12i", 0.0273, 0.3609, 0.6243]], "relaxed_in": "r²SCAN+rVV10", "before_relaxation": {"source": "a calculated one from the Alexandria database", "space_group": "P-31c", "cell": {"a": 8.065, "c": 13.621}, "sites": [["K", "2c", "1/3", "2/3", 0.25], ["Ba", "2b", 0, 0, 0], ["La", "2d", "2/3", "1/3", 0.25], ["Br", "12i", 0.0341, 0.3605, 0.6274]]}}, "values": {"formation_energy_eV_per_atom": -2.223, "energy_above_hull_meV_per_atom": 108, "cohesive_energy_eV_per_atom": 4.03, "band_gap_eV": 4.4, "gap_is_direct": false, "least_direct_gap_eV": 4.41, "density_g_per_cm3": 3.66, "volume_Å3_per_atom": 40.05, "magnetic_order": "none", "dimensions_of_bonding": 3, "is_polar": false, "nearest_neighbours_Å": {"La–Br": 2.94, "Ba–Br": 3.21, "K–Br": 3.22}, "neighbours": {"K": "6 Br at 3.22 Å [KBr₆ octahedron, angles 79 to 96°]", "Ba": "6 Br at 3.21 Å [BaBr₆ octahedron, angles 84 to 96°]", "La": "6 Br at 2.94 Å [LaBr₆ octahedron]", "Br": "1 La at 2.94 Å, 1 Ba at 3.21 Å and 1 K at 3.22 Å"}, "lowest_mixture_of_other_formulas": [{"formula": "K2LaBr5", "space_group": "Pnma", "share_of_atoms": 0.444, "formation_energy_eV_per_atom": -2.177, "structure_is_from": "the Materials Project"}, {"formula": "BaBr2", "space_group": "Pnma", "share_of_atoms": 0.333, "formation_energy_eV_per_atom": -2.556, "structure_is_from": "the Materials Project"}, {"formula": "LaBr3", "space_group": "P6_3/m", "share_of_atoms": 0.222, "formation_energy_eV_per_atom": -2.301, "structure_is_from": "the Materials Project"}], "energy_above_that_mixture_meV_per_atom": 108}, "notes_on_the_results": {"notes": ["Through its 6 Br, Ba shares corners with 6 La. Through its 6 Br, La shares corners with 6 Ba. That count leaves out K.", "No moments survive from a start with parallel spins.", "The band gap is indirect, from Γ to M. The least direct gap lies at Γ."], "on_the_method": {"known_error": "On compounds with a large volume per atom in our tests, it missed measured formation enthalpies by 0.06 eV per atom and volumes by 1.7% on average. Its competing phases and elements may have used any of our builds. Put on one zero, their energies agreed within 0.13 meV per atom in nine of ten, but about one magnetic run in fifty ended in another state."}}, "run_times": {"relaxation_and_ground_state": ["The learned potential PET-MAD, first guess at the structure, which DFT may not use (18 atoms): 8 s on 4 vCPUs (AMD EPYC).", "r²SCAN+rVV10 single point (18 atoms, 18 k-points, spin-polarised): 25 s on 4 vCPUs (Intel Xeon).", "r²SCAN+rVV10 relaxation, 2 runs (18 atoms): 8 s (75 k-points, 2 steps) and 15 s (18 k-points, 5 steps) on 16 vCPUs (Intel Xeon).", "r²SCAN+rVV10 single point with band energies, 2 runs (18 atoms, 18 k-points): 10 s (bands at 19 k-points) and 18 s (bands at 33 k-points) on 16 vCPUs (Intel Xeon).", "Together these used 16 vCPU-minutes."]}}